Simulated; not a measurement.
{"formula": "Zr2MnPd", "space_group": "P4/mmm", "property": "pair of antisites", "of": {"defect": "Mn and Zr on each other's sites", "charge": 0}, "method": {"name": "r²SCAN supercell, relaxed in a fixed cell", "program": "dft", "known_error": "It wasn't checked against measurement; in our tests larger cells changed it by up to 0.52 eV, and may change it by more where the two atoms aren't neighbours or leave their sites."}, "notes": ["Two nearby atoms of unlike elements, from among Mn, Pd and Zr, were exchanged in a ferrimagnetic supercell of 48 atoms that repeats every 10.0 Å, and all atoms were relaxed in the fixed cell.", "The remaining notes are on the crystal's structure and ground state.", "r²SCAN can give a metal moments that are too large, or that the real one lacks, and can choose the wrong order."], "values": {"energy_to_exchange_two_nearby_atoms_eV": 0.91}, "structure": {"cell": {"a": 3.159, "c": 7.464}, "sites": [["Zr", "2g", 0, 0, 0.2512], ["Mn", "1c", 0.5, 0.5, 0], ["Pd", "1d", 0.5, 0.5, 0.5]], "relaxed_in": "r²SCAN", "starting_structure": "a calculated one from the Alexandria database"}, "ground_state": {"method": "r²SCAN", "program": "dft", "energy_above_hull_meV_per_atom": 64, "magnetic_order": "ferrimagnetic"}, "notes_on_the_results": {"notes": ["The cheapest pair is Mn–Zr (2.92 Å), whose exchange takes 0.91 eV.", "The mean distance to the atoms that were nearest to each site goes from 3.00 to 3.07 Å with Zr on Mn's site (5 Mn and 7 Zr, which end at 2.87 to 3.28 Å) and from 2.99 to 2.94 Å with Mn on Zr's site (5 Zr, 3 Mn and 4 Pd, which end at 2.78 to 3.22 Å).", "The exchanged atoms' moments: Zr −0.5 μB, against −0.5 on its own site; Mn +3.9 μB, against +3.6 on its own site. Each is counted in a sphere whose size follows the atom's shortest bond, so part of a change can come from that. It changes the crystal's net moment by +1.04 μB.", "A learned potential (PET-OMat) finds the crystal itself ready to distort, which may be its own error, so DFT started from the undistorted crystal. Other minima weren't looked for, and one may be lower. Also relaxed: Mn–Pd (3.73 Å), 0.23 eV higher; Pd–Zr (2.91 Å), 0.75 eV higher. That comparison is only on the relaxation's coarser k-points."]}, "run_times": {"this_property": ["The learned potential PET-OMat, relaxations of a supercell with an antisite pair (48 atoms, 3 defect positions): 30 s on 16 vCPUs (AMD EPYC).", "r²SCAN relaxation in a fixed cell, 5 runs (48 atoms, 3×3×3 k-mesh, spin-polarised): from 1.9 min (4 steps) to 17 min (15 steps) on 16 vCPUs, summing to 34 min.", "r²SCAN single point, 12 runs (spin-polarised): from 39 s (4 atoms, 2,160 k-points) to 5.8 min (48 atoms, 180 k-points) on 16 vCPUs, summing to 29 min.", "r²SCAN single point (4 atoms, 324 k-points, spin-polarised): 23 s on 4 vCPUs (Intel Xeon).", "Together these used 17 vCPU-hours.", "Its runs, timed or not, include those on the perfect crystal."]}}